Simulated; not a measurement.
{"formula": "AgFe2Br6Cl2", "space_group": "P-1", "property": "one free layer's structure and bands, and the energy to peel it off the crystal", "method": {"name": "r²SCAN+U+rVV10 (U = 2.5 eV on Fe), with HSE06 for the gap that is marked so", "program": "dft", "known_error": "Layers with moments or a Hubbard U are all but untested against measurement, and in our tests of r²SCAN+rVV10 on others its exfoliation energies lay within the wide scatter of measurements for three crystals and 35% under the one measurement for a fourth, the gaps of 11 monolayers were on average a fifth narrower than tunnelling spectra give on a substrate (which itself narrows them), and the ionisation energies of three dichalcogenides were within 0.15 eV of the usual values on a substrate, so that with the narrow gaps their affinities came out 0.4 to 0.6 eV too large, while wide-gap BN's ionisation energy was 1.5 eV too small. Those tests were all without HSE06."}, "notes": ["The gap is called direct or indirect in the zone of the layer's magnetic cell.", "Here k is in the reciprocal vectors of the layer's cell.", "The layer's gap and levels depend on the Hubbard U, and on the program: in our tests on three such layers, two programs' gaps differed by 0.03 to 0.5 eV.", "The layer's values leave out spin–orbit coupling.", "The free layer keeps the order of spins that it has within the crystal, and no other was tried.", "The shortest contact between the crystal's layers is Br–Cl.", "The layer was relaxed with about 14 Å of vacuum between its images, keeping its symmetry, and wasn't tested for distortions or unstable vibrations. Its cell is converged to about 0.3% by its stress, with any steps made between relaxations in fixed cells.", "The space group and the ground state are the bulk crystal's, as are the sizes of the errors in the later notes, though their warnings about the method hold for the layer too.", "The remaining notes are on the crystal's structure and ground state.", "In our tests on five chlorides and bromides, the gap in r²SCAN with a U was up to 1.5 eV too narrow.", "r²SCAN+U+rVV10 can choose the wrong magnetic order, or give one to a crystal that really has none."], "caution": "Some of these results are doubtful; see the notes after them.", "values": {"exfoliation_energy_meV_per_Å2": 11.4, "exfoliation_energy_meV_per_atom": 39, "layer_band_gap_eV": 0.48, "layer_gap_is_direct": null, "layer_least_direct_gap_eV": 0.52, "layer_least_direct_gap_at": "k = (0.5, −0.5)", "layer_band_gap_hse06_eV": 1.1, "layer_ionisation_energy_eV": 7.81, "layer_electron_affinity_eV": 7.32, "layer_magnetic_order": "antiferromagnetic", "layer_thickness_between_outermost_nuclei_Å": 9.1, "layer_strain_when_freed_percent": {"least": -0.5, "greatest": 0.2}, "layer_spacing_in_the_crystal_Å": 9.15, "shortest_contact_between_layers_Å": 3.64}, "structure": {"free_layer": {"layer_group_in_its_standard_setting": "p-1", "cell": {"a": 6.488, "b": 11.652, "gamma": 92.35}, "columns": ["element", "x", "y", "height_Å", "moment_within_its_sphere_μB"], "atoms": [["Ag", 0.0, 0.0, 0.0, 0.26], ["Ag", 0.5, 0.5, 0.0, -0.26], ["Fe", 0.0148, 0.6473, -2.426, 3.76], ["Fe", 0.5148, 0.1474, -2.426, -3.76], ["Fe", 0.4852, 0.8527, 2.426, -3.76], ["Fe", 0.9852, 0.3527, 2.426, 3.76], ["Br", 0.1823, 0.8181, -1.731, 0.13], ["Br", 0.6823, 0.3181, -1.731, -0.13], ["Br", 0.1668, 0.1553, -1.609, 0.0], ["Br", 0.6668, 0.6553, -1.609, 0.0], ["Br", 0.1747, 0.4808, -1.548, 0.0], ["Br", 0.6747, 0.9808, -1.548, 0.0], ["Br", 0.3253, 0.0192, 1.548, 0.0], ["Br", 0.8253, 0.5192, 1.548, 0.0], ["Br", 0.3332, 0.3447, 1.609, 0.0], ["Br", 0.8332, 0.8447, 1.609, 0.0], ["Br", 0.3177, 0.6819, 1.731, -0.13], ["Br", 0.8177, 0.1819, 1.731, 0.13], ["Cl", 0.0017, 0.6285, -4.548, 0.19], ["Cl", 0.5017, 0.1285, -4.548, -0.19], ["Cl", 0.4983, 0.8715, 4.548, -0.19], ["Cl", 0.9983, 0.3715, 4.548, 0.19]], "relaxed_in": "r²SCAN+U+rVV10 (U = 2.5 eV on Fe)"}, "bulk_crystal": {"cell": {"a": 6.473, "b": 6.572, "c": 9.179, "alpha": 92.19, "beta": 92.48, "gamma": 117.09}, "sites": [["Ag", "1a", 0, 0, 0], ["Fe", "2i", 0.3404, 0.677, 0.7361], ["Br", "2i", 0.0054, 0.3246, 0.1776], ["Br", "2i", 0.3247, 0.9795, 0.1699], ["Br", "2i", 0.3428, 0.3451, 0.8146], ["Cl", "2i", 0.326, 0.6843, 0.5028]], "relaxed_in": "r²SCAN+U+rVV10 (U = 2.5 eV on Fe)", "starting_structure": "a calculated one from the Alexandria database"}}, "ground_state": {"method": "r²SCAN+U+rVV10", "program": "dft", "energy_above_hull_meV_per_atom": 85, "magnetic_order": "antiferromagnetic", "kind_of_order_is_decided_in_this_method": false}, "notes_on_the_results": {"notes": ["The layer's gap comes out indirect, with its valence top at k = (0.5, −0.5) and its conduction bottom at a point near k = (0.19, −0.12), but by under 0.1 eV, too little for the method to settle.", "In HSE06, by the DFT code, at the same positions and without spin–orbit coupling, the layer's gap is 1.10 eV. The crystal's gap in HSE06 is 1.06 eV.", "The cell given is the layer's magnetic one, with 2 times the area of its chemical cell.", "Its electrons with a Hubbard U keep the orbitals that they fill in the crystal.", "The remaining notes are on the crystal's structure and ground state.", "The crystal's relaxation began in space group P-3 with 11 atoms in the primitive cell, and didn't keep that symmetry.", "Against the structure on which the magnetic orders were first compared, the lowest one's relaxation strains the crystal by up to 6.1% and shifts atoms by up to 0.15 Å."]}, "run_times": {"this_property": ["r²SCAN+U+rVV10 single point, 8 runs (22 atoms, spin-polarised): from 35 s (15 k-points, cell with vacuum) to 93 s (60 k-points) on 16 vCPUs (Intel Xeon), summing to 7.4 min.", "r²SCAN+U+rVV10 relaxation in a fixed cell, 5 runs (22 atoms, 15 k-points, spin-polarised, cell with vacuum, 5 steps): 84 s to 2.7 min each on 16 vCPUs (Intel Xeon), summing to 10 min.", "r²SCAN+U+rVV10 single point with band energies, 3 runs (22 atoms, 15 k-points, spin-polarised, cell with vacuum): from 3.1 min (bands at 54 k-points) to 8.0 min (bands at 86 k-points) on 16 vCPUs (Intel Xeon), summing to 14 min.", "HSE06 single point with band energies, 2 runs (22 atoms, spin-polarised): 92 s (12 k-points, bands at 3 k-points) and 2.7 min (4 k-points, bands at 4 k-points, cell with vacuum) on 32 vCPUs (Intel Xeon).", "Together these used 11 vCPU-hours."]}}